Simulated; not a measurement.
{"formula": "SrSi2O5", "space_group": "Cmce", "property": "Seebeck coefficient against doping and temperature", "of": {"carriers": "holes"}, "method": {"name": "Boltzmann equation at a constant relaxation time, on r²SCAN's bands with spin–orbit coupling", "program": "The DFT code and BoltzTraP2 26.3.1", "known_error": "In our only tests with gaps over 1 eV in r²SCAN, on three oxides and TiCoSb, whose gaps reach 2.2 eV, it fell short of all 14 measured coefficients, typically by a third. Our checks add no k-points between the lines that a note describes, so a value can occasionally be off by several times what they show, above all where many bands cross near an edge, as in a supercell."}, "notes": ["Each mass is that of one parabolic band with as many holes and the same conductivity or Seebeck coefficient.", "While one sign of carrier conducts, the coefficient depends on how the relaxation time changes with energy, and not on its length. The second set of values has scattering in proportion to the density of states, which in doped crystals missed measurements by more, nearly always falling short, and sometimes had the wrong sign.", "Doping only moves the Fermi level in the static crystal's bands, which is crude at 10²¹ per cm³. Phonon drag and polarons are left out, and whether the crystal can be so doped or so heated isn't calculated.", "The remaining notes are on the crystal's structure and ground state.", "The gap in r²SCAN is typically 20 to 30% too narrow, by our tests."], "caution": "Some of these results are doubtful; see the notes after them.", "structure": {"cell": {"a": 5.242, "b": 9.29, "c": 13.467}, "sites": [["Sr", "8f", 0, 0.1591, 0.0836], ["Si", "8f", 0, 0.008, 0.6381], ["Si", "8f", 0, 0.1764, 0.8172], ["O", "8e", 0.25, 0.2515, 0.25], ["O", "8f", 0, 0.0144, 0.7569], ["O", "8f", 0, 0.1626, 0.3977], ["O", "16g", 0.2455, 0.0924, 0.9066]], "relaxed_in": "r²SCAN", "starting_structure": "a measured one from the Crystallography Open Database"}, "values": {"net_doping_per_cm3": [1e+18, 1e+19, 1e+20, 1e+21], "seebeck_coefficient_microvolt_per_K": {"300 K": [658, 460, 264, 81], "600 K": [726, 528, 330, 138], "900 K": [774, 575, 378, 187]}, "seebeck_coefficient_with_scattering_by_density_of_states_microvolt_per_K": {"300 K": [620, 422, 230, 60], "600 K": [693, 495, 298, 106], "900 K": [734, 536, 338, 144]}, "seebeck_coefficient_by_axis_microvolt_per_K": {"a": {"300 K": [659, 461, 264, 80], "600 K": [723, 524, 326, 133], "900 K": [764, 565, 367, 174]}, "b": {"300 K": [670, 472, 276, 96], "600 K": [755, 557, 360, 176], "900 K": [833, 634, 438, 254]}, "c": {"300 K": [587, 389, 191, null], "600 K": [656, 457, 260, null], "900 K": [null, null, null, null]}}, "conductivity_over_relaxation_time_1e18_per_ohm_m_s": {"300 K": [0.013, 0.13, 1.3, 11], "600 K": [0.011, 0.11, 1.0, 9.1], "900 K": [0.0087, 0.087, 0.86, 7.7]}, "conductivity_over_relaxation_time_by_axis_1e18_per_ohm_m_s": {"a": {"300 K": [0.035, 0.35, 3.4, 29], "600 K": [0.028, 0.28, 2.7, 23], "900 K": [0.022, 0.22, 2.2, 19]}, "b": {"300 K": [0.0041, 0.041, 0.41, 3.9], "600 K": [0.0038, 0.038, 0.38, 3.6], "900 K": [0.0038, 0.038, 0.38, 3.8]}, "c": {"300 K": [0.00091, 0.009, 0.08, null], "600 K": [0.0004, 0.004, 0.037, null], "900 K": [null, null, null, null]}}, "fermi_level_below_the_valence_band_top_eV": {"300 K": [-0.14, -0.08, -0.01, 0.08], "600 K": [-0.33, -0.21, -0.09, 0.06], "900 K": [-0.54, -0.36, -0.18, 0.02]}, "conductivity_mass_in_electron_masses": {"300 K": [2.1, 2.1, 2.2, 2.6], "600 K": [2.7, 2.7, 2.7, 3.1], "900 K": [3.2, 3.2, 3.3, 3.7]}, "seebeck_mass_in_electron_masses": {"300 K": [3.6, 3.6, 3.5, 2.8], "600 K": [3.0, 3.0, 3.0, 2.7], "900 K": [2.9, 2.9, 2.9, 2.9]}, "highest_power_factor_over_relaxation_time_1e10_W_per_m_K2_s": {"300 K": 11, "600 K": 19, "900 K": 27}, "doping_at_that_power_factor_per_cm3": {"300 K": 3e+20, "600 K": 6e+20, "900 K": 1e+21}, "seebeck_coefficient_at_that_power_factor_microvolt_per_K": {"300 K": 172, "600 K": 181, "900 K": 187}, "gap_of_these_bands_eV": 5.2}, "ground_state": {"method": "r²SCAN", "program": "dft", "energy_above_hull_meV_per_atom": 117, "magnetic_order": "none"}, "notes_on_the_results": {"notes": ["The bands have a gap of 5.20 eV, against a gap of 5.20 eV without spin–orbit coupling.", "The sums count the calculated bands' states within 1.2 eV of the band edges, with BoltzTraP2's limit on the Fermi function's argument (fd._FD_XMAX) set to 60. For the second set, our script finds the mean squared velocity at each energy in bins of 0.005 meV, on up to eight randomly shifted k-meshes.", "BoltzTraP2 interpolated the bands from 210 k-points that symmetry leaves distinct, and misses further points near the edges by about 1 meV. The crystal's lattice planes lie up to 13.5 Å apart, so each k-point near a band edge was put on a line of 12 across the zone, at right angles to those planes. As a check, the sums were repeated with lines of half as many, and with a Fourier series that is smoother from one line to the next, each time with other random shifts. That changes the given tables of Seebeck coefficients and conductivities by 5% or less, with a coefficient's size taken as at least 86 μV/K and at most 500. Any that it changes by over 5%, or doesn't give, is null, as is an axis's coefficient wherever its conductivity is. So is any mass or power factor that rests on one, or itself changes by over 10%, or whose best doping isn't settled.", "The values without an axis are for grains of all orientations side by side. It can conduct under 5% as well along c as it does at best, so the coefficient there is of little use.", "The highest power factor is sought among the dopings of 10¹⁷ to 10²¹ per cm³ that give the coefficient the carriers' own sign, and leave the Fermi level within 0.5 eV of the gap. At 900 K it is still rising at one of those limits.", "The remaining notes are on the crystal's structure and ground state.", "Learned potentials relaxed some other structures of this formula and put them higher, and DFT didn't calculate them, so one may still be lower."]}, "run_times": {"this_property": ["r²SCAN+SOC single point with band energies, 4 runs (32 atoms, 30 k-points): from 28 s (bands at 15 k-points) to 1.9 min (bands at 129 k-points) on 16 vCPUs, summing to 4.3 min.", "BoltzTraP2, band interpolation and Boltzmann transport, 3 runs (32 atoms, 15 bands): from 14 s to 17 s (both of those: 210 irreducible k-points) on 4 vCPUs (AMD EPYC), summing to 47 s.", "Together these used 72 vCPU-minutes."]}}